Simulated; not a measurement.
{"formula": "SiO2", "space_group": "Fd-3m", "property": "shifts of the vibrations at Γ with pressure", "method": {"name": "harmonic modes at Γ, from force constants by perturbation theory in r²SCAN, in cells with 2% less and more volume, with the shape and atoms relaxed", "program": "The DFT code, with our own scripts for the modes and their slopes", "known_error": "In our tests on 14 insulators without moments, half of 62 measured slopes, all under 10 cm⁻¹ per GPa, were met within 0.4, and nine in ten within 1.1."}, "notes": ["A Grüneisen parameter is −d ln ν/d ln V, and a slope is that times the frequency over the bulk modulus, both at zero pressure and 0 K.", "A line whose frequency is imaginary or zero is given no shift.", "Polar modes are taken at their transverse frequencies.", "A negative frequency is an imaginary one.", "The remaining notes are on the crystal's structure and ground state.", "The gap in r²SCAN is typically 20 to 30% too narrow, by our tests."], "caution": "Some of these results are doubtful; see the notes after them.", "structure": {"origin_choice": 2, "cell": {"a": 7.401}, "sites": [["Si", "8a", 0.125, 0.125, 0.125], ["O", "16c", 0, 0, 0]], "relaxed_in": "r²SCAN", "starting_structure": "a calculated one from the Materials Project"}, "values": {"highest_mode_slope_cm-1_per_GPa": null, "highest_mode_gruneisen_parameter": null, "least_gruneisen_parameter_of_modes_from_50_cm-1": null, "modes": [{"frequency_cm-1": -88, "symmetry": "T2u", "allowed_in": "neither Raman nor infrared", "gruneisen_parameter": null, "slope_cm-1_per_GPa": null, "kinetic_energy_and_motion": "O 100%"}, {"frequency_cm-1": 364, "symmetry": "Eu", "allowed_in": "neither Raman nor infrared", "gruneisen_parameter": null, "slope_cm-1_per_GPa": null, "kinetic_energy_and_motion": "O 100%"}, {"frequency_cm-1": 433, "symmetry": "T1u", "allowed_in": "infrared", "gruneisen_parameter": null, "slope_cm-1_per_GPa": null, "kinetic_energy_and_motion": "O 69%, Si 31%"}, {"frequency_cm-1": 761, "symmetry": "T2g", "allowed_in": "Raman", "gruneisen_parameter": null, "slope_cm-1_per_GPa": null, "kinetic_energy_and_motion": "Si 100%"}, {"frequency_cm-1": 1137, "symmetry": "T1u", "allowed_in": "infrared", "gruneisen_parameter": null, "slope_cm-1_per_GPa": null, "kinetic_energy_and_motion": "O 78%, Si 22%; stretches Si–O"}, {"frequency_cm-1": 1215, "symmetry": "A2u", "allowed_in": "neither Raman nor infrared", "gruneisen_parameter": null, "slope_cm-1_per_GPa": null, "kinetic_energy_and_motion": "O 100%; stretches Si–O"}], "bulk_modulus_GPa": 158}, "measured": ["Measured on SiO2 (amorphous, fused quartz): bulk modulus 36.5 GPa.", "Measured on SiO2 (amorphous, fused silica): bulk modulus 37 GPa (approximate value).", "Measured on SiO2 (amorphous): bulk modulus 36 GPa (293 K, vitreous silica aged at 1000 C)."], "ground_state": {"method": "r²SCAN", "program": "dft", "energy_above_hull_meV_per_atom": 25, "magnetic_order": "none"}, "notes_on_the_results": {"notes": ["An imaginary frequency means that in r²SCAN the crystal would distort along that vibration. Moving the atoms along the vibration at 88i cm⁻¹ would lower the space group to I-42d, R32 or Ima2, or further, depending on how its components are combined.", "No shift counts as a value, since the structure is unstable as calculated.", "Its harmonic spectrum, by frozen waves, has a mode of 88i cm⁻¹ at Γ, so the crystal may distort at 0 K, and all of this is for the undistorted structure.", "The remaining notes are on the crystal's structure and ground state.", "The crystal lies 25 meV per atom above another structure of this formula, a measured one (COD 9005017) in space group P3_221."]}, "run_times": {"this_property": ["r²SCAN relaxation in a fixed cell, 3 runs (6 atoms, 7×7×7 k-mesh, 1 step): 4 to 5 s each on 4 vCPUs (AMD EPYC), summing to 14 s.", "r²SCAN DFPT Γ-point phonons with their ground state, 3 runs (6 atoms, 5×5×5 k-mesh): 15 to 16 s each on 4 vCPUs (AMD EPYC), summing to 47 s.", "Together these used 4.1 vCPU-minutes."]}}